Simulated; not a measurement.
{"formula": "NpCr2Si2C", "space_group": "P4/mmm", "property": "Mössbauer parameters", "of": {"nucleus": "237Np"}, "method": {"name": "r²SCAN", "program": "dft", "known_error": "In our tests its isomer shifts missed 6 measured ones by 6 mm/s on average, of a range of 92."}, "notes": ["The parameters are for atoms at rest. They are calculated with harder PAW data than usual. Velocities are for the γ ray of 59.54 keV. The coupling is eQVzz, for the ground level's tabulated quadrupole moment Q of +3886 mb (Stone, IAEA, INDC(NDS)-0833, 2021).", "The isomer shift is against NpAl₂, from the density at the nucleus by a straight line that is fitted to the measured shifts of 6 sites. So few sites, of which only one is in a metal, make the known error itself unsure. The one of Np(VI) was missed by 16 mm/s when it was left out of the fit. We haven't compared this nucleus's calculated couplings with measured ones.", "Spin–orbit coupling is left out, which can move the gradients at and beside Np. In our tests it moved some heavy elements' by next to nothing, and Bi's in Bi₂Se₃ by over half.", "The gradients are those of the magnetic state, whose order, uneven filling of the orbitals or slight distortion can give a site a gradient or an asymmetry that the structure's symmetry forbids.", "The remaining notes are on the crystal's structure and ground state.", "A partly filled 5f shell has several states in r²SCAN, and a calculation can end in one that is up to 0.1 eV per atom above the lowest, with another gap and another ranking of the magnetic orders. In our tests, r²SCAN's volumes for metals with moments on uranium, plutonium or americium ran from 6% too small to 15% too large.", "The ground state's moments on neptunium are the spins alone, without the orbital moments that spin–orbit coupling brings. The real moments on neptunium, and their order, may be quite different, and in many such metals they vanish.", "DFT can miss strong correlation in the 5f bands of neptunium, so the real states at the Fermi level may be quite different.", "r²SCAN can give a metal moments that are too large, or that the real one lacks, and can choose the wrong order."], "values": {"sites": {"Np": {"isomer_shift_mm_per_s": 12, "quadrupole_coupling_mm_per_s": null}}}, "structure": {"cell": {"a": 3.946, "c": 5.437}, "sites": [["Np", "1a", 0, 0, 0], ["Cr", "2e", 0, 0.5, 0.5], ["Si", "2h", 0.5, 0.5, 0.2198], ["C", "1b", 0, 0, 0.5]], "relaxed_in": "r²SCAN", "starting_structure": "a calculated one, made by putting other elements into a structure from the Materials Project or the Crystallography Open Database and relaxing it with the learned potential PET-OMat"}, "ground_state": {"method": "r²SCAN", "program": "dft", "energy_above_hull_meV_per_atom": 0, "magnetic_order": "ferromagnetic"}, "notes_on_the_results": {"notes": ["At Np the calculation gives a quadrupole coupling eQVzz of −25.45 mm/s, from Vzz = −13.0 along c (towards a neighbouring C) and η = 0, with Vzz in 10²¹ V/m².", "No quadrupole coupling is given as a value, since the f shell may be partly filled, and this calculation can't be relied on for which of its orbitals are filled.", "No hyperfine field is given, since at Np it usually comes mostly from the 5f electrons' orbital moment, which needs spin–orbit coupling."]}, "run_times": {"this_property": ["r²SCAN single point with electric field gradients, 2 runs (6 atoms, spin-polarised, 800 eV cutoff): 51 s (2,048 k-points) and 1.9 min (4,500 k-points) on 16 vCPUs (Intel Xeon)."]}}